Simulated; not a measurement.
{"formula": "Sr4RhCl3", "space_group": "P2/c", "property": "electric field gradients and quadrupole couplings", "method": {"name": "r²SCAN+rVV10", "program": "dft", "known_error": "In our tests on 74 crystals, 83 quadrupole couplings of various elements lay typically 10% from the measured ones, and within 25% four times in five, though small ones can be far off."}, "notes": ["The gradients are for atoms at rest. Vzz is the tensor's principal value of largest size. A coupling is the size of eQVzz/h, for the isotope's tabulated quadrupole moment Q (Stone, IAEA, INDC(NDS)-0833, 2021). A site's number counts its element's sites in the structure's order."], "caution": "Some of these results are doubtful; see the notes after them.", "values": {"sites": {"Sr1": {"Vzz_1e21_V_per_m2": -6.6, "asymmetry": 0.65, "isotope": "87Sr", "quadrupole_coupling_size_MHz": 48.7, "highest_NQR_line_MHz": 7.83}, "Sr2": {"Vzz_1e21_V_per_m2": -4.1, "asymmetry": 0.4, "isotope": "87Sr", "quadrupole_coupling_size_MHz": 30.3, "highest_NQR_line_MHz": 4.98}, "Rh": {"Vzz_1e21_V_per_m2": -8.66, "asymmetry": 0.16}, "Cl1": {"Vzz_1e21_V_per_m2": 0.92, "asymmetry": 0.63, "Vzz_axis": "towards a neighbouring Sr", "isotope": "35Cl", "quadrupole_coupling_size_MHz": 1.82, "highest_NQR_line_MHz": 0.967}, "Cl2": {"Vzz_1e21_V_per_m2": -1.37, "asymmetry": 0.76, "Vzz_axis": "along b", "isotope": "35Cl", "quadrupole_coupling_size_MHz": 2.7, "highest_NQR_line_MHz": 1.47}, "Cl3": {"Vzz_1e21_V_per_m2": -1.55, "asymmetry": 0.51, "Vzz_axis": "along b", "isotope": "35Cl", "quadrupole_coupling_size_MHz": 3.06, "highest_NQR_line_MHz": 1.6}}}, "structure": {"cell": {"a": 7.43, "b": 9.303, "c": 7.411, "beta": 107.52}, "sites": [["Sr", "4g", 0.2332, 0.0973, 0.4909], ["Sr", "4g", 0.2298, 0.3474, 0.9644], ["Rh", "2e", 0, 0.88, 0.25], ["Cl", "2e", 0, 0.4041, 0.25], ["Cl", "2f", 0.5, 0.1709, 0.25], ["Cl", "2f", 0.5, 0.5575, 0.25]], "relaxed_in": "r²SCAN+rVV10", "starting_structure": "a guess, made by putting other elements into a known structure and scaling its cell"}, "ground_state": {"method": "r²SCAN+rVV10", "program": "dft", "energy_above_hull_meV_per_atom": 80, "magnetic_order": "none"}, "notes_on_the_results": {"notes": ["By Löwdin's projections, Cl1's p orbital along the axis of Vzz holds 1.81 electrons, and the two across it 1.82 each on average; Cl2's p orbital along the axis of Vzz holds 1.83 electrons, and the two across it 1.80 each on average; Cl3's p orbital along the axis of Vzz holds 1.84 electrons, and the two across it 1.82 each on average. These counts move charge from anions to cations, so they compare only between sites with like neighbours, and to about 0.03 electron. In our tests an imbalance of under 0.2 electron followed the gradient poorly.", "At Sr1, Sr2 and Rh, a coarser mesh of k-points may change the gradient by up to a quarter, or by 0.04 × 10²¹ V/m² where it is small.", "The remaining notes are on the crystal's structure and ground state.", "The crystal's relaxation moved far from the starting structure.", "The ground state's bands, in r²SCAN+rVV10, touch or overlap only slightly, and that functional can close a real gap."]}, "run_times": {"this_property": ["r²SCAN+rVV10 single point with electric field gradients, 2 runs (16 atoms): 26 s (192 k-points) and 44 s (384 k-points) on 16 vCPUs (Intel Xeon).", "r²SCAN+rVV10 single point (16 atoms, 192 k-points): 22 s on 16 vCPUs (AMD EPYC).", "Together these used 25 vCPU-minutes."]}}